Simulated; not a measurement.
{"formula": "HfS3", "space_group": "P2_1/m", "property": "band gap under pressure", "method": {"name": "r²SCAN+rVV10, from cells of slightly less and more volume with the shape and atoms relaxed, at 0 K", "program": "dft", "known_error": "In our tests of r²SCAN on nine mostly stiff crystals without moments, the gap's dE/d ln V was on average 1.0 eV from the measured one and its dE/dP 7 meV per GPa, though a soft crystal's error per GPa can be many times that."}, "notes": ["Its molecules, chains or layers are only weakly bound to one another, so the modulus, and any slope per GPa, is rough.", "The slopes leave out spin–orbit coupling, which can change them.", "The remaining notes are on the crystal's structure and ground state.", "The gap in r²SCAN+rVV10 is typically 20 to 30% too narrow, by our tests."], "caution": "Some of these results are doubtful; see the notes after them.", "values": {"gap_slope_with_pressure_meV_per_GPa": -28.9, "gap_slope_with_log_volume_eV": 1.14, "least_direct_gap_slope_with_log_volume_eV": null, "hydrostatic_bulk_modulus_GPa": 39.5}, "structure": {"cell": {"a": 5.104, "b": 3.596, "c": 8.987, "beta": 97.43}, "sites": [["Hf", "2e", 0.2149, 0.25, 0.3453], ["S", "2e", 0.0302, 0.25, 0.8277], ["S", "2e", 0.6233, 0.25, 0.8301], ["S", "2e", 0.7377, 0.25, 0.4466]], "relaxed_in": "r²SCAN+rVV10", "starting_structure": "a calculated one from the Materials Project"}, "ground_state": {"method": "r²SCAN+rVV10", "program": "dft", "energy_above_hull_meV_per_atom": 0, "band_gap_eV": 1.42, "band_gap_with_spin_orbit_eV": 1.42, "magnetic_order": "none"}, "notes_on_the_results": {"notes": ["With 2% less and more volume (steps of 0.02 in ln V), and the shape and atoms relaxed, the pressure changes by +0.88 and −0.70 GPa, which is a bulk modulus of 39.5 GPa. Each 1% of volume changes a by 0.24%, b by 0.13% and c by 0.63%, and the angles too.", "The r²SCAN+rVV10 gap changes by −21 meV when squeezed and by +25 meV when stretched, so dE/d ln V is 1.14 eV and dE/dP is −28.9 meV per GPa.", "The least direct gap changes by −22 meV when squeezed and by +1 meV when stretched. Those make no single slope. The squeezed side alone gives a dE/d ln V of 1.10 eV and the stretched side 0.03, and neither counts as a result."]}, "run_times": {"this_property": ["r²SCAN+rVV10 relaxation in a fixed cell, 9 runs (8 atoms, 252 k-points): from 7 s (1 step) to 34 s (5 steps) on 16 vCPUs, summing to 3.4 min.", "r²SCAN+rVV10 single point with band energies, 3 runs (8 atoms): from 7 s (60 k-points, bands at 58 k-points) to 9 s (72 k-points, bands at 79 k-points) on 4 vCPUs (AMD EPYC), summing to 24 s.", "Together these used 56 vCPU-minutes."]}}